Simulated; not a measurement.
{"formula": "SrPd2Ag2Al", "space_group": "Cmmm", "property": "Bader charges", "method": {"name": "r²SCAN, with Bader's analysis of the density", "program": "our DFT code", "known_error": "In our tests on over 100 crystals, our DFT code's and VASP's mean charges of an element differed by 0.01 e in the median, and by about 0.3 e at most, in perchlorates, where our DFT code's match a calculation with all the electrons."}, "notes": ["A Bader charge is not an oxidation state: in a salt it's usually smaller, and in an alloy it also counts how the atoms share the space.", "Our own script averages the atoms' charges, and gives any maximum of the density on a bond between two like atoms of a non-metal or metalloid to those atoms.", "Electrons between the atoms, as in an electride, count as an atom's unless the density has a maximum there."], "values": {"mean_charges_e": {"Sr": 1.42, "Pd": -0.86, "Ag": -0.54, "Al": 1.37}, "mean_basin_volumes_Å3": {"Sr": 18.3, "Pd": 23.5, "Ag": 20.4, "Al": 10.6}}, "structure": {"cell": {"a": 5.744, "b": 9.009, "c": 4.509}, "sites": [["Sr", "2a", 0, 0, 0], ["Pd", "4f", 0.25, 0.25, 0.5], ["Ag", "4i", 0, 0.3413, 0], ["Al", "2c", 0.5, 0, 0.5]], "relaxed_in": "r²SCAN", "starting_structure": "a calculated one from the Open Quantum Materials Database"}, "ground_state": {"method": "r²SCAN", "program": "our DFT code", "energy_above_hull_meV_per_atom": 84, "magnetic_order": "none"}, "run_times": {"this_property": ["Our DFT code, r²SCAN single point with Bader charges (6 atoms, 756 k-points): 13 s on 4 vCPUs (AMD EPYC)."]}}